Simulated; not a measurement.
{"formula": "K5AgBi2", "space_group": "R-3m", "property": "relaxed structure and formation energy", "method": {"name": "r²SCAN+rVV10", "program": "our DFT code"}, "notes": ["A learned potential took the relaxation's first steps, and DFT finished it. No distortion of lower symmetry was looked for, except any that an order of spins or orbitals brings, so the crystal may be unstable against one.", "The values with spin–orbit coupling rest on a further run, with no atom moved. All the others leave it out. In our tests on six compounds, our DFT code and VASP differed by 0.01 eV per atom on average in the coupling's effect on the formation energy.", "The hull is built from a list of measured and predicted phases of these elements, in the same method. Most of those were relaxed by a learned potential and then loosely by DFT, which in a few left the potential's cell as it was.", "In our tests the cohesive energies of 22 transition metals missed by 0.4 eV per atom on average, and a compound carries its elements' errors in proportion.", "Without spin–orbit coupling, which lowers free atoms of Tl, Pb, Bi and Po, the cohesive energy is too high.", "A label such as K1 counts that element's sites, in the structure's order.", "The formation energy is relative to bcc K, fcc Ag and rhombohedral Bi.", "Our list of phases has no other structure of this formula, so none was compared.", "Its two gaps alone don't show whether spin–orbit coupling has inverted the bands.", "With spin–orbit coupling a gap in r²SCAN+rVV10 is usually too narrow, unless the bands are inverted, so it needn't be nearer the real one than the gap without."], "caution": "Some of these results are doubtful; see the notes after them.", "values": {"formation_energy_eV_per_atom": -0.451, "energy_above_hull_meV_per_atom": 1, "cohesive_energy_eV_per_atom": 2.06, "band_gap_eV": 0.71, "gap_is_direct": false, "least_direct_gap_eV": 0.89, "density_g_per_cm3": 3.93, "volume_Å3_per_atom": 38.13, "magnetic_order": "none", "formation_energy_with_spin_orbit_eV_per_atom": -0.44, "band_gap_with_spin_orbit_eV": 0.31, "least_direct_gap_with_spin_orbit_eV": 0.51, "dimensions_of_bonding": 3, "is_polar": false, "nearest_neighbours_Å": {"Ag–Bi": 2.73, "K–Bi": 3.53, "K–Ag": 3.62, "K–K": 3.77}, "neighbours": {"K1": "8 K (6 at 3.77 and 2 at 3.85 Å) and 6 Bi at 4.08 Å", "K2": "3 Ag at 3.62 Å, 8 K at 3.85 to 4.43 Å and 3 Bi at 3.86 Å", "K3": "4 Bi (3 at 3.53 and 1 at 3.64 Å) and 7 K (3 at 3.77, 3 at 4.20 and 1 at 4.43 Å)", "Ag": "2 Bi at 2.73 Å (180° apart) and 6 K at 3.62 Å", "Bi": "1 Ag at 2.73 Å and 10 K at 3.53 to 4.08 Å"}, "lowest_mixture_of_other_formulas": [{"formula": "K3Bi", "space_group": "P6_3/mmc", "share_of_atoms": 0.5, "formation_energy_eV_per_atom": -0.507, "structure_is_from": "the Materials Project"}, {"formula": "K2AgBi", "space_group": "Cmcm", "share_of_atoms": 0.5, "formation_energy_eV_per_atom": -0.397, "structure_is_from": "the Materials Project"}], "energy_above_that_mixture_meV_per_atom": 1}, "structure": {"cell": {"a": 6.005, "c": 29.308}, "sites": [["K", "3a", 0, 0, 0], ["K", "6c", 0, 0, 0.1314], ["K", "6c", 0, 0, 0.2826], ["Ag", "3b", 0, 0, 0.5], ["Bi", "6c", 0, 0, 0.4067]], "relaxed_in": "r²SCAN+rVV10", "before_relaxation": {"source": "a calculated one from the Alexandria database", "space_group": "R-3m", "cell": {"a": 6.112, "c": 29.922}, "sites": [["K", "3a", 0, 0, 0], ["K", "6c", 0, 0, 0.13], ["K", "6c", 0, 0, 0.2816], ["Ag", "3b", 0, 0, 0.5], ["Bi", "6c", 0, 0, 0.4069]]}}, "notes_on_the_results": {"notes": ["The relaxed crystal is itself among the listed phases, one from Alexandria.", "No moments survive from a start with parallel spins.", "The band gap is indirect, from the zone-boundary point k = (0, 0, 1.5) to Γ. The least direct gap lies at Γ. Here k is in the reciprocal axes of the conventional cell.", "At its size, the gap in r²SCAN+rVV10 is typically 20 to 40% too narrow, by our tests, and can be under half the real one."], "on_the_method": {"known_error": "On compounds with a large volume per atom in our tests, it missed measured formation enthalpies by 0.06 eV per atom and volumes by 1.7% on average. Its competing phases and elements may have used any of our builds. Put on one zero, their energies agreed within 0.13 meV per atom in nine of ten, but about one magnetic run in fifty ended in another state."}}, "run_times": {"relaxation_and_ground_state": ["The learned potential PET-MAD, first guess at the structure, which DFT may not use (8 atoms): 9 s on 4 vCPUs (Intel Xeon).", "Our DFT code, r²SCAN+rVV10 single point, 3 runs (8 atoms): from 7 s (49 k-points) to 12 s (200 k-points) on 4 vCPUs (AMD EPYC), summing to 27 s.", "Our DFT code, r²SCAN+rVV10 relaxation (8 atoms, 64 k-points, 6 steps): 12 s on 4 vCPUs (AMD EPYC).", "Our DFT code, r²SCAN+rVV10 relaxation (8 atoms, 196 k-points, 2 steps): 7 s on 16 vCPUs (Intel Xeon).", "Our DFT code, r²SCAN+rVV10 single point with band energies (8 atoms, 108 k-points, bands at 48 k-points): 9 s on 16 vCPUs (AMD EPYC).", "Our DFT code, r²SCAN+rVV10 single point with band energies (8 atoms, 108 k-points, bands at 13 k-points): 10 s on 4 vCPUs (AMD EPYC).", "Our DFT code, r²SCAN+rVV10+SOC single point with band energies, 2 runs (8 atoms, 49 k-points): 8 s (bands at 8 k-points) and 10 s (with a search for the band edges over many further k-points) on 16 vCPUs.", "Together these used 13 vCPU-minutes."]}}